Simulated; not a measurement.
{"material": "amorphous SiO₂/largely crystalline HfO₂ with an oxide layer of 50% Al and 50% Eu", "family": "dipole layers between amorphous silica and largely crystalline hafnia", "design": {"dopant": "Eu", "codopant": "Al", "share": 50}, "added_cations_1e14_per_cm2": {"Al": 3.63, "Eu": 3.63}, "method": "Learned potentials made this structure. NEP89 quenched the two films, and PET-MAD relaxed them, and then, with every mass set to 25 u, melted the middle of the stack at 5000 K, held it at 3200 K for 4.5 ps, cooled it to 1400 K in 9 ps and then to 100 K, and relaxed it. r²SCAN in VASP at 420 eV (PAW, Γ point, dipole correction) then relaxed it for up to 12 steps, towards 0.12 eV/Å. Atoms tagged 0 stayed where the potentials put them, and those tagged 2 moved as one body. A threshold shift is the vacuum step of a blank, which is the same stack with a layer of HfO₂, less this stack's. The learned potential is poor for open 4f shells, so it melted Y in place of Eu, and only the DFT relaxation tells the two apart. There Eu is trivalent, with its 4f electrons held in the core, so their levels are left out of the gap. Our DFT code has no PAW file of Eu, Gd or Yb with 4f in the core, so VASP calculated these cells. The undoped ones are our DFT code's.", "check_against_measurements": "This method missed its check: for six elements, differences between mean shifts were 0.32 V off, where 0.25 was allowed and predicting no change gives 0.44. That supports a large change's direction, and not its size. The other quantities are unchecked. Measured with Al alone, in other stacks: +40 mV for each 10¹⁴/cm² (Suarez-Segovia et al., IEEE Electron Device Letters), and +0.12 V for 0.56 nm of its oxide (Zheng et al., IEEE Transactions on Electron Devices, 2022). No measured shift was compared for Eu.", "limits": "There is no silicon channel, gate metal or fixed charge, and the layer was put at the interface by hand. The potentials have no explicit long-range electrostatics. PET-MAD's energies favour large dipoles more than r²SCAN's do, so it probably exaggerates differences between layers. The slab's free faces can set its gap. The melt's height is fixed by an assumed volume for each oxide, which the added thickness mostly repeats.", "note": "This is one small glass. Its step scatters from glass to glass by 0.6 to 1.2 V, depending on the layer, so only the mean of many is a prediction. A state's shares are of its weight inside VASP's PAW spheres, and another division would give other shares.", "zero_of_the_shifts": "The blank only adds HfO₂ to HfO₂, which should shift nothing, yet its vacuum step lies 0.26 ± 0.05 V from that of the stack with no layer, for an unknown cause. So the zero of these shifts is unsure by about that much, and those from the blank were mostly more negative than the measured ones. This layer's mean shift is negative from the blank and positive from the stack with no layer, so the calculation doesn't show which way it moves a threshold.", "threshold_shift_of_all_cells_V": {"mean": -0.202, "standard_error": 0.072, "cells": 128, "mean_from_the_stack_with_no_layer": 0.062}, "r2SCAN": {"vacuum_step_hafnia_less_silica_eV": -0.668, "slab_gap_eV": 4.245, "highest_filled_state_shares": {"O": 0.88, "Si": 0.0, "Hf": 0.03, "Eu": 0.08, "Al": 0.0}, "lowest_empty_state_shares": {"O": 0.16, "Si": 0.0, "Hf": 0.82, "Eu": 0.02, "Al": 0.0}, "threshold_shift_V": -0.793, "largest_force_left_eV_per_angstrom": 0.314, "dopants": {"Al": {"effective_coordination_number": 4.2, "oxygen_bond_angstrom": 1.79, "share_of_its_oxygens_on_Si": 0.07, "share_of_its_oxygens_on_Hf": 0.73}, "Eu": {"effective_coordination_number": 5.4, "oxygen_bond_angstrom": 2.306, "share_of_its_oxygens_on_Si": 0.19, "share_of_its_oxygens_on_Hf": 0.62}}, "Si_O_Si_bridges": 46, "oxygens_on_one_Si": 4, "O_O_bonds": 0}, "structure_from_the_learned_potentials": {"cell_angstrom": [10.5, 10.5, 29.0], "elements": "O Si O O O O O O O O O O O Si Si Si O O Si Si O O O O Si Si O Si Si O Si O Si O O O O Si O Si Si O O O Si O O O O O Si O O O O O O O Si O Si O Si O O Si Si Si Si O O O Hf O O Hf Hf O O O O O O O O O O O O Hf O O O Hf O Hf O O O O O O Hf O Hf O O Hf Hf Hf O O Hf O O O Hf Hf O O O O Hf O Hf Hf O Hf O Hf O Hf O O Hf Hf O O O Hf O O O Hf O Eu Al O O Al Eu Al O O O O O O O O O Eu Al Eu", "tags": "01100111000100001100110111110001100100111000001010010110000111100011001111121122222111212221111211212221112211212222112211212122112221122211121211111111111111111111", "positions_angstrom": [[9.02, 7.674, 6.156], [9.227, 8.993, 12.114], [3.06, 6.976, 10.972], [6.569, 7.898, 8.766], [5.704, 0.952, 7.807], [2.941, 8.933, 12.618], [8.892, 5.918, 17.848], [1.208, 3.628, 11.607], [7.184, 9.766, 6.218], [5.627, 4.313, 5.59], [6.888, 3.154, 7.474], [9.772, 5.362, 12.62], [9.786, 10.264, 6.115], [10.114, 6.482, 6.494], [3.222, 9.884, 6.436], [6.782, 3.162, 5.846], [2.249, 6.704, 13.66], [9.117, 7.839, 13.251], [4.653, 4.762, 6.855], [9.652, 3.538, 6.13], [5.545, 6.08, 10.394], [0.762, 6.108, 10.579], [3.261, 10.345, 7.988], [5.796, 2.896, 9.817], [5.823, 5.872, 11.96], [2.215, 6.191, 9.86], [2.065, 10.013, 10.386], [8.568, 6.298, 13.28], [9.175, 4.836, 8.752], [6.327, 1.685, 5.356], [5.993, 0.391, 6.283], [5.669, 9.885, 12.853], [1.827, 9.979, 12.02], [0.166, 2.249, 5.989], [3.303, 5.57, 6.431], [7.306, 6.352, 12.272], [5.41, 5.811, 7.821], [2.508, 6.942, 6.848], [2.406, 1.941, 9.623], [5.424, 2.931, 11.37], [7.698, 8.908, 9.484], [2.224, 7.022, 8.44], [3.272, 8.268, 6.355], [9.987, 6.098, 8.086], [8.67, 9.215, 6.646], [1.891, 0.118, 5.814], [8.7, 8.378, 10.677], [4.352, 3.371, 7.692], [6.18, 1.628, 11.966], [10.084, 5.055, 5.683], [0.534, 0.724, 6.518], [9.616, 4.23, 10.181], [1.067, 7.062, 6.136], [2.042, 0.829, 12.882], [5.826, 4.247, 12.23], [8.748, 9.251, 8.268], [8.274, 3.358, 5.274], [9.363, 3.619, 7.713], [5.638, 2.512, 8.28], [3.798, 2.876, 11.573], [6.724, 0.03, 11.852], [4.732, 6.688, 12.85], [0.077, 4.843, 11.324], [4.597, 10.316, 5.716], [0.81, 0.624, 8.147], [6.348, 6.304, 9.021], [2.5, 3.226, 10.602], [3.228, 7.324, 12.546], [2.168, 0.381, 9.037], [7.698, 5.417, 9.016], [8.27, 10.308, 12.399], [2.722, 4.618, 9.748], [0.164, 7.518, 17.988], [9.537, 1.112, 15.57], [7.24, 8.624, 20.032], [2.056, 0.651, 23.293], [1.862, 9.686, 19.527], [5.81, 5.934, 17.48], [3.806, 7.05, 23.725], [3.805, 9.857, 23.666], [7.304, 9.859, 23.673], [7.307, 1.8, 23.724], [3.806, 4.608, 23.671], [7.269, 0.665, 19.97], [7.451, 3.429, 19.809], [3.77, 5.841, 19.202], [9.046, 4.654, 21.717], [5.532, 8.427, 18.079], [9.055, 7.376, 21.909], [9.055, 0.654, 23.296], [5.554, 9.902, 21.712], [8.592, 0.7, 17.888], [3.164, 5.846, 16.265], [5.622, 9.861, 19.603], [7.08, 5.935, 19.842], [2.056, 5.902, 23.298], [8.864, 8.493, 18.111], [3.814, 9.097, 20.115], [9.045, 9.903, 21.711], [0.225, 0.622, 19.413], [7.304, 4.61, 23.679], [5.555, 4.654, 21.716], [5.557, 0.653, 23.297], [5.468, 0.865, 18.227], [5.473, 4.718, 19.475], [2.831, 0.404, 18.235], [3.806, 1.798, 23.723], [0.307, 3.239, 22.197], [10.495, 1.266, 17.409], [2.131, 4.463, 19.58], [2.054, 4.65, 21.715], [7.716, 3.195, 16.61], [3.808, 8.488, 22.194], [2.057, 2.124, 21.906], [5.556, 7.375, 21.912], [2.053, 9.899, 21.71], [3.91, 7.234, 17.69], [9.353, 4.533, 19.386], [0.304, 9.858, 23.663], [0.307, 7.05, 23.723], [5.441, 3.33, 17.901], [0.15, 8.6, 20.034], [0.306, 8.487, 22.193], [3.96, 0.397, 15.915], [7.306, 3.244, 22.2], [8.979, 10.01, 19.572], [7.307, 7.052, 23.726], [3.807, 3.239, 22.197], [0.421, 3.472, 20.153], [7.149, 2.017, 18.394], [0.308, 1.799, 23.722], [9.055, 5.904, 23.3], [5.558, 2.126, 21.911], [0.584, 5.787, 19.122], [7.269, 7.199, 18.399], [5.557, 5.903, 23.301], [9.056, 2.127, 21.909], [0.305, 4.608, 23.668], [9.204, 3.21, 14.271], [3.907, 1.876, 17.331], [3.874, 3.447, 20.124], [2.056, 7.373, 21.908], [3.992, 3.185, 15.62], [7.306, 8.493, 22.197], [0.268, 9.49, 12.148], [9.664, 4.72, 15.935], [8.137, 2.142, 15.152], [8.093, 5.772, 14.729], [2.474, 3.454, 17.799], [2.599, 4.162, 16.152], [0.593, 2.08, 14.208], [2.381, 10.1, 16.532], [9.906, 3.261, 17.858], [6.819, 10.076, 10.262], [0.515, 6.733, 16.152], [1.58, 1.214, 16.07], [1.15, 3.948, 15.254], [2.192, 7.871, 18.536], [2.929, 8.405, 16.074], [0.787, 9.591, 17.388], [6.417, 2.014, 14.771], [5.983, 4.239, 15.878], [2.075, 7.004, 15.356], [4.696, 0.953, 13.992]]}, "structure_after_r2SCAN": {"cell_angstrom": [10.5, 10.5, 29.0], "elements": "O Si O O O O O O O O O O O Si Si Si O O Si Si O O O O Si Si O Si Si O Si O Si O O O O Si O Si Si O O O Si O O O O O Si O O O O O O O Si O Si O Si O O Si Si Si Si O O O Hf O O Hf Hf O O O O O O O O O O O O Hf O O O Hf O Hf O O O O O O Hf O Hf O O Hf Hf Hf O O Hf O O O Hf Hf O O O O Hf O Hf Hf O Hf O Hf O Hf O O Hf Hf O O O Hf O O O Hf O Eu Al O O Al Eu Al O O O O O O O O O Eu Al Eu", "tags": "01100111000100001100110111110001100100111000001010010110000111100011001111121122222111212221111211212221112211212222112211212122112221122211121211111111111111111111", "positions_angstrom": [[9.02, 7.674, 6.156], [9.191, 8.923, 12.116], [3.214, 6.904, 10.829], [6.569, 7.898, 8.766], [5.704, 0.952, 7.807], [2.808, 8.659, 12.615], [8.926, 4.983, 17.466], [1.216, 3.542, 11.532], [7.184, 9.766, 6.218], [5.627, 4.313, 5.59], [6.888, 3.154, 7.474], [9.855, 5.233, 12.674], [9.786, 10.264, 6.115], [10.114, 6.482, 6.494], [3.222, 9.884, 6.436], [6.782, 3.162, 5.846], [2.254, 6.184, 13.292], [9.178, 7.746, 13.227], [4.653, 4.762, 6.855], [9.652, 3.538, 6.13], [5.607, 5.968, 10.403], [0.831, 6.089, 10.631], [3.261, 10.345, 7.988], [5.817, 2.909, 9.811], [5.919, 5.774, 11.965], [2.239, 6.144, 9.816], [2.008, 9.805, 10.233], [8.634, 6.191, 13.279], [9.175, 4.836, 8.752], [6.327, 1.685, 5.356], [5.993, 0.391, 6.283], [5.609, 9.538, 12.388], [1.844, 9.748, 11.847], [0.166, 2.249, 5.989], [3.303, 5.57, 6.431], [7.406, 6.263, 12.222], [5.41, 5.811, 7.821], [2.508, 6.942, 6.848], [2.464, 1.863, 9.67], [5.444, 2.874, 11.37], [7.72, 8.892, 9.457], [2.224, 7.022, 8.44], [3.272, 8.268, 6.355], [9.987, 6.098, 8.086], [8.67, 9.215, 6.646], [1.891, 0.118, 5.814], [8.687, 8.328, 10.668], [4.352, 3.371, 7.692], [6.1, 1.49, 11.867], [10.084, 5.055, 5.683], [0.534, 0.724, 6.518], [9.636, 4.263, 10.181], [1.067, 7.062, 6.136], [2.273, 0.632, 12.531], [5.918, 4.141, 12.29], [8.748, 9.251, 8.268], [8.274, 3.358, 5.274], [9.363, 3.619, 7.713], [5.638, 2.512, 8.28], [3.823, 2.946, 11.537], [6.701, -0.058, 11.702], [4.799, 6.582, 12.821], [0.135, 4.793, 11.335], [4.597, 10.316, 5.716], [0.81, 0.624, 8.147], [6.348, 6.304, 9.021], [2.523, 3.205, 10.576], [3.275, 7.079, 12.434], [2.168, 0.381, 9.037], [7.698, 5.417, 9.016], [8.207, 10.223, 12.394], [2.685, 4.561, 9.655], [0.114, 6.531, 17.574], [9.414, 0.351, 15.113], [7.233, 7.59, 19.524], [2.045, -0.444, 22.744], [1.819, 8.69, 19.012], [5.741, 4.989, 17.092], [3.794, 5.955, 23.176], [3.794, 8.762, 23.116], [7.293, 8.764, 23.124], [7.296, 0.705, 23.174], [3.795, 3.512, 23.121], [7.255, -0.363, 19.459], [7.442, 2.383, 19.33], [3.745, 4.857, 18.787], [9.035, 3.559, 21.168], [5.572, 7.474, 17.569], [9.044, 6.28, 21.36], [9.044, -0.442, 22.746], [5.543, 8.807, 21.162], [8.556, -0.257, 17.392], [3.169, 4.953, 15.834], [5.623, 8.848, 19.092], [7.076, 4.907, 19.34], [2.045, 4.807, 22.748], [8.832, 7.536, 17.595], [3.81, 8.009, 19.515], [9.034, 8.808, 21.162], [0.161, -0.384, 18.925], [7.293, 3.515, 23.13], [5.544, 3.559, 21.167], [5.546, -0.443, 22.748], [5.39, -0.072, 17.853], [5.453, 3.741, 18.996], [2.712, -0.443, 17.83], [3.795, 0.703, 23.174], [0.296, 2.143, 21.648], [10.439, 0.319, 16.926], [2.103, 3.493, 19.092], [2.042, 3.554, 21.166], [7.691, 2.386, 16.228], [3.797, 7.392, 21.645], [2.046, 1.028, 21.356], [5.545, 6.28, 21.363], [2.042, 8.803, 21.161], [3.911, 6.321, 17.334], [9.349, 3.505, 18.901], [0.293, 8.762, 23.114], [0.296, 5.955, 23.174], [5.417, 2.375, 17.437], [0.117, 7.586, 19.515], [0.295, 7.392, 21.644], [3.912, -0.447, 15.606], [7.295, 2.148, 21.651], [8.951, 9.014, 19.053], [7.296, 5.956, 23.176], [3.796, 2.144, 21.648], [0.417, 2.441, 19.631], [7.103, 1.026, 17.909], [0.297, 0.703, 23.173], [9.044, 4.809, 22.751], [5.547, 1.03, 21.362], [0.569, 4.776, 18.668], [7.269, 6.207, 17.917], [5.546, 4.808, 22.752], [9.045, 1.032, 21.36], [0.294, 3.513, 23.119], [8.966, 2.524, 13.802], [3.859, 0.998, 17.01], [3.842, 2.379, 19.563], [2.045, 6.277, 21.358], [3.898, 2.275, 15.177], [7.294, 7.397, 21.648], [0.223, 9.556, 12.151], [9.59, 3.951, 15.47], [8.024, 1.365, 14.739], [8.136, 5.533, 14.646], [2.407, 2.544, 17.3], [2.544, 3.287, 15.692], [0.412, 1.327, 13.738], [2.348, 9.214, 16.109], [9.921, 2.288, 17.359], [6.953, 10.168, 10.105], [0.54, 5.866, 15.725], [1.442, 0.21, 15.513], [1.102, 3.142, 14.781], [2.118, 6.852, 18.075], [2.998, 7.544, 15.731], [0.787, 8.628, 16.954], [6.3, 1.229, 14.477], [5.889, 3.386, 15.42], [2.109, 6.184, 15.016], [4.371, 0.36, 13.673]]}, "run_times": ["melt and quench of 2 cells with the learned potential PET-MAD, 64 runs (164 atoms): 2,429 to 6,359 s each on 4 vCPUs (AMD EPYC, Intel Xeon).", "r²SCAN relaxation in VASP, 128 runs (164 atoms): 1,006 to 4,947 s each on 16 vCPUs (AMD EPYC, Intel Xeon).", "HSE06 single point in VASP, 4 runs (164 atoms): 1,212 to 1,855 s each on 16 vCPUs (AMD EPYC)."]}